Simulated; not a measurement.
{"formula": "Ca2LaAl", "space_group": "P4mm", "property": "optical response and colour of a metal", "method": {"name": "r²SCAN", "program": "dft", "known_error": "In our tests on 21 metals, its reflectance near 633 nm missed the measured one by 4 percentage points in the median, but by 19 to 28 in copper, TiN and AuAl₂, and in an earlier test by 38 in VN."}, "notes": ["The spectrum is that of independent particles, without local fields or spin–orbit coupling. The free electrons' damping isn't calculated, but taken as 0.1 eV. The transitions between bands are smeared by 0.1 eV, and their lifetimes, which would smooth peaks and dips, are left out.", "A reflectance is a flat surface's at normal incidence, and the colour is that of its mirror reflection in daylight. They and ε are means over polarisations. The film is free-standing and has that mean ε, and the sunlight is AM1.5G. The sphere is far smaller than the wavelength, and a value for a range is a mean over photon energy. The dip is the lowest clear local minimum from 390 to 750 nm, and its place is only rough.", "r²SCAN misplaces the f levels of La, so the transitions from or to them are unreliable.", "The lowest plasmon is taken as the first energy at which ε₁ rises through zero with an ε₂ under 2, or under 5 if that zero is sharp. The strongest peak of energy loss can lie far higher. Over 8 eV ε₁ often grazes zero, so the plasmon can be many eV wide, and another zero could have counted. Its energy hasn't been tested against measurement."], "values": {"unscreened_plasma_energy_of_free_electrons_eV": 1.64, "least_unscreened_plasma_energy_over_polarisations_eV": 1.58, "polarisation_of_plasmon_and_onset": "none, as they are those of the mean ε", "lowest_plasmon_eV": 10.49, "interband_onset_eV": null, "reflectance_percent": {"450 nm": 60, "550 nm": 54, "633 nm": 65, "650 nm": 66}, "permittivity_at_633_nm": {"ε1": -9.5, "ε2": 12}, "dip_in_reflectance": {"wavelength_nm": 400, "reflectance_percent": 44}, "interband_ε2": {"0.5 eV": 87, "0.75 eV": 63, "1 eV": 44, "1.25 eV": 29, "1.5 eV": 23, "2 eV": 10, "3 eV": 5.1, "5 eV": 3.5}, "plasmonic_quality_−ε1/ε2_at_633_nm": 0.83, "colour_CIELAB": {"L*": 80, "a*": 6, "b*": -1, "C*": 6}, "sunlight_absorbed_by_an_opaque_piece_percent": 37, "daylight_through_a_10_nm_film_percent": 38, "width_of_hyperbolic_range_eV": 0.0, "absorption_of_a_small_sphere_in_water_um2_per_um3": {"400 to 700 nm": 32, "700 to 1350 nm": 5.3}, "mean_interband_ε2_from_800_to_2500_nm": 48}, "structure": {"cell": {"a": 3.732, "c": 9.94}, "sites": [["Ca", "1a", 0, 0, 0], ["Ca", "1b", 0.5, 0.5, 0.3084], ["La", "1a", 0, 0, 0.6216], ["Al", "1b", 0.5, 0.5, 0.8099]], "relaxed_in": "r²SCAN", "starting_structure": "a calculated one from the Alexandria database"}, "ground_state": {"method": "r²SCAN", "program": "dft", "energy_above_hull_meV_per_atom": 99, "magnetic_order": "none"}, "notes_on_the_results": {"notes": ["The free electrons' plasma energy is 1.64 eV (1.7 across c and 1.6 along c). The mean ε₁ first rises through zero at 0.13 eV, but with an ε₂ of 104 that is too damped to count as a plasmon. The lowest zero that is sharp, or has little loss, is the plasmon at 10.49 eV. By axis, the lowest plasmons are: none under 8 eV (a zero at 0.14 eV is too damped) across c and 4.56 eV (a zero at 0.12 eV is too damped) along c.", "Up to 8 eV, the mean ε₂ of the transitions between bands has local peaks of 95 at 0.6 eV and 4.7 at 6.0 eV. It is already over 1 at 0.3 eV, the lowest energy that is looked at, so no onset is given. A clear window, in which it stays under 1 just above the plasmon, is looked for only where the plasmon lies under 5 eV.", "At 633 nm, depending on the polarisation, it reflects 68% across c and 59% along c, a contrast of 9 points.", "Between 0.5 and 5 eV, a small sphere of it in water absorbs with its most prominent peak at 4.16 eV, where its cross-section for each volume is 101 μm² per μm³ and ε is −2.2 + 3.8i for the polarisation that absorbs most. The sphere's plasmon needs ε₁ near −3.5 and a small ε₂.", "From 4.57 eV to 5.30 eV, ε₁ is negative for one polarisation and positive for another, and that is the widest of several such stretches. But to count as hyperbolic it has to be larger in size than ε₂ in both, and no such range is 0.05 eV wide. Within that stretch it comes nearest at 4.76 eV, where ε is −1.7 + 4.3i across c and 0.82 + 3.1i along c."]}, "run_times": {"this_property": ["r²SCAN single point with independent-particle optics (4 atoms, 384 k-points, 192-point k-mesh for the optics, 78 bands, k·p interpolation between the k-points): 22 s on 4 vCPUs (AMD EPYC)."]}}